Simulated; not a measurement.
{"material": "amorphous SiO₂/largely crystalline HfO₂ with an oxide layer of 75% Ho and 25% Ti", "family": "dipole layers between amorphous silica and largely crystalline hafnia", "design": {"dopant": "Ti", "codopant": "Ho", "share": 75}, "added_cations_1e14_per_cm2": {"Ho": 5.44, "Ti": 1.81}, "method": "Learned potentials made this structure. NEP89 quenched the two films, and PET-MAD relaxed them, and then, with every mass set to 25 u, melted the middle of the stack at 5000 K, held it at 3200 K for 4.5 ps, cooled it to 1400 K in 9 ps and then to 100 K, and relaxed it. r²SCAN in our DFT code at 500 eV (PAW, Γ point, dipole correction) then relaxed it for up to 12 steps, towards 0.12 eV/Å. Atoms tagged 0 stayed where the potentials put them, and those tagged 2 moved as one body. The undoped stacks' and crystalline oxides' values were calculated beforehand in our DFT code, with the same PAW files. A threshold shift is the vacuum step of a blank, which is the same stack with a layer of HfO₂, less this stack's. The learned potential is poor for open 4f shells, so it melted Y in place of Ho, and only the DFT relaxation tells the two apart. There Ho is trivalent, with its 4f electrons held in the core, so their levels are left out of the gap.", "check_against_measurements": "This method missed its check: for six elements, differences between mean shifts were 0.32 V off, where 0.25 was allowed and predicting no change gives 0.44. That supports a large change's direction, and not its size. The other quantities are unchecked. No measured shift was compared for Ho. Measured with Ti alone, in other stacks: about +0.25 V for 1 nm of its oxide (Maeng et al., Applied Physics Letters 96, 082905, 2010).", "limits": "There is no silicon channel, gate metal or fixed charge, and the layer was put at the interface by hand. The potentials have no explicit long-range electrostatics. PET-MAD's energies favour large dipoles more than r²SCAN's do, so it probably exaggerates differences between layers. The slab's free faces can set its gap. The melt's height is fixed by an assumed volume for each oxide, which the added thickness mostly repeats.", "note": "This is one small glass. Its step scatters from glass to glass by 0.6 to 1.2 V, depending on the layer, so only the mean of many is a prediction. A state's shares are as our DFT code divides it among the atoms, and another division would give other shares.", "caution": "Some of these results are doubtful; see the notes after them.", "zero_of_the_shifts": "The blank only adds HfO₂ to HfO₂, which should shift nothing, yet its vacuum step lies 0.26 ± 0.05 V from that of the stack with no layer, for an unknown cause. So the zero of these shifts is unsure by about that much, and those from the blank were mostly more negative than the measured ones. This layer's mean shift is negative from the blank and positive from the stack with no layer, so the calculation doesn't show which way it moves a threshold.", "threshold_shift_of_all_cells_V": {"mean": -0.199, "standard_error": 0.074, "cells": 127, "mean_from_the_stack_with_no_layer": 0.061}, "r2SCAN": {"vacuum_step_hafnia_less_silica_eV": -1.955, "slab_gap_eV": 3.803, "highest_filled_state_shares": {"Si": 0.02, "O": 0.95, "Hf": 0.01, "Ho": 0.02, "Ti": 0.0}, "lowest_empty_state_shares": {"Si": 0.0, "O": 0.21, "Hf": 0.05, "Ho": 0.02, "Ti": 0.72}, "threshold_shift_V": -0.127, "largest_force_left_eV_per_angstrom": 0.09, "dopants": {"Ho": {"effective_coordination_number": 5.12, "oxygen_bond_angstrom": 2.256, "share_of_its_oxygens_on_Si": 0.43, "share_of_its_oxygens_on_Hf": 0.54}, "Ti": {"effective_coordination_number": 4.25, "oxygen_bond_angstrom": 1.879, "share_of_its_oxygens_on_Si": 0.09, "share_of_its_oxygens_on_Hf": 0.73}}, "Si_O_Si_bridges": 41, "oxygens_on_one_Si": 14, "O_O_bonds": 0}, "structure_from_the_learned_potentials": {"cell_angstrom": [10.5, 10.5, 29.0], "elements": "Si Si Si O O Si O Si O O O O O Si O Si O Si O O O Si O O Si O O O O O Si Si Si O Si Si O Si O O O O Si O Si O O O O O Si Si O O O Si Si O O O Si O O Si O O O O O O O O Hf O O O Hf O O O O O O O O O O O Hf Hf O O O O Hf O Hf Hf Hf Hf Hf O O O O Hf O Hf O Hf Hf O O O O Hf O O Hf O Hf Hf Hf O O Hf Hf O Hf Hf O O O O Hf O O O O O O O O O Ho Ho O Ho O Ho O O Ti Ti O O O O O O O O Ho O Ho", "tags": "100000100111101010100010000011111100110000011010001111111110111101101000122212212212222111111221112121211212122211211122211221112212212111221221111111111111111111111", "positions_angstrom": [[5.465, 8.75, 12.076], [4.351, 6.326, 8.782], [2.448, 8.462, 7.933], [2.838, 4.144, 6.093], [7.627, 9.33, 5.235], [5.653, 1.527, 7.682], [5.077, 0.837, 9.008], [7.677, 0.293, 5.929], [6.146, 0.677, 6.363], [0.72, 4.404, 13.09], [6.724, 7.824, 11.92], [3.896, 6.466, 10.294], [1.15, 10.482, 12.513], [7.079, 5.138, 6.035], [7.284, 0.989, 11.686], [1.261, 4.443, 6.342], [1.134, 6.218, 10.001], [0.442, 7.311, 6.283], [4.944, 9.291, 10.609], [1.574, 8.473, 6.549], [0.241, 3.421, 5.541], [9.214, 2.897, 5.858], [7.764, 3.36, 10.878], [8.537, 1.519, 5.198], [8.112, 7.9, 5.865], [5.745, 7.101, 8.623], [7.882, 7.853, 7.486], [10.353, 6.924, 7.734], [1.685, 3.793, 10.553], [9.728, 1.776, 12.108], [0.224, 7.445, 9.289], [8.467, 1.904, 11.097], [8.369, 4.842, 10.674], [9.751, 4.497, 9.93], [7.291, 6.694, 8.475], [4.309, 4.074, 6.771], [5.932, 9.896, 13.176], [6.633, 0.873, 13.146], [3.362, 9.729, 8.281], [4.557, 2.524, 7.083], [8.149, 4.062, 5.473], [8.451, 0.153, 7.347], [8.473, 1.536, 8.216], [9.625, 7.892, 10.317], [4.078, 10.288, 9.674], [7.405, 5.312, 7.627], [1.383, 8.561, 9.154], [3.285, 7.091, 7.847], [7.002, 2.208, 8.285], [9.685, 7.836, 5.431], [2.504, 0.82, 12.232], [7.98, 5.22, 13.744], [7.731, 6.097, 9.891], [4.106, 8.067, 12.758], [6.497, 5.392, 14.31], [10.189, 0.53, 13.071], [4.346, 1.498, 14.465], [9.009, 1.291, 9.702], [2.364, 2.37, 12.509], [4.376, 4.826, 8.206], [1.923, 3.868, 12.189], [3.696, 8.007, 16.189], [3.16, 4.896, 12.492], [0.795, 4.664, 9.545], [0.984, 4.418, 7.962], [3.058, 0.472, 10.759], [9.219, 9.781, 13.064], [9.368, 2.627, 7.456], [10.433, 1.205, 14.563], [7.318, 6.586, 5.3], [1.026, 5.926, 5.705], [5.529, 4.662, 5.845], [1.32, 9.993, 19.656], [3.767, 6.356, 21.979], [6.255, 1.11, 23.738], [3.768, 9.856, 21.981], [6.221, 2.712, 19.57], [6.297, 6.357, 21.781], [1.05, 6.352, 21.802], [5.088, 4.597, 20.161], [6.254, 4.608, 23.736], [3.455, 1.103, 23.799], [7.619, 1.249, 20.267], [8.694, 8.104, 23.802], [1.009, 4.603, 23.758], [6.254, 8.113, 23.731], [9.024, 2.85, 21.987], [3.92, 2.842, 15.19], [8.888, 0.931, 18.723], [6.345, 10.054, 19.666], [6.836, 1.227, 18.044], [10.312, 4.703, 20.134], [5.435, 9.606, 17.874], [6.296, 9.864, 21.777], [2.306, 6.354, 23.382], [9.033, 0.915, 16.657], [1.095, 6.234, 19.585], [9.024, 4.656, 17.915], [10.142, 1.101, 22.282], [2.857, 6.711, 11.94], [7.547, 9.855, 23.366], [0.577, 8.921, 15.512], [1.051, 9.855, 21.801], [8.137, 6.573, 18.604], [3.446, 5.049, 16.698], [2.306, 2.852, 23.381], [8.271, 8.571, 16.411], [10.139, 4.601, 22.284], [0.259, 8.101, 19.991], [7.547, 6.354, 23.368], [2.306, 9.854, 23.382], [9.024, 9.852, 21.985], [1.643, 7.229, 13.487], [2.129, 1.379, 19.11], [6.299, 2.853, 21.779], [8.961, 2.655, 15.419], [2.155, 4.288, 19.169], [0.042, 9.961, 18.063], [7.547, 2.851, 23.368], [3.454, 8.104, 23.798], [4.886, 4.606, 22.262], [4.201, 7.953, 18.032], [6.485, 6.104, 19.668], [1.051, 2.848, 21.8], [3.77, 2.855, 21.983], [9.289, 8.116, 17.926], [0.901, 2.846, 19.706], [5.522, 8.057, 20.023], [4.884, 8.108, 22.26], [4.887, 1.106, 22.262], [4.958, 1.058, 20.081], [1.01, 8.105, 23.759], [8.693, 4.601, 23.8], [2.96, 6.638, 19.038], [10.14, 8.104, 22.284], [7.528, 4.26, 19.346], [10.373, 1.006, 20.22], [2.126, 0.415, 16.286], [1.011, 1.105, 23.759], [8.697, 1.1, 23.8], [0.029, 6.328, 17.824], [9.024, 6.353, 21.99], [3.453, 4.605, 23.797], [2.956, 9.395, 18.799], [8.779, 7.852, 12.305], [5.404, 4.313, 15.835], [3.373, 0.415, 13.585], [3.847, 0.934, 17.671], [9.808, 2.804, 18.459], [2.667, 8.927, 14.637], [7.653, 3.778, 16.639], [10.157, 4.125, 16.148], [3.788, 4.819, 18.372], [0.399, 0.026, 16.144], [5.417, 1.936, 13.306], [8.335, 5.527, 12.137], [4.911, 0.516, 15.639], [8.421, 3.673, 13.868], [7.547, 1.112, 14.471], [4.788, 3.135, 18.044], [5.357, 6.136, 18.018], [8.183, 9.445, 19.056], [6.982, 10.307, 16.221], [9.07, 6.342, 14.28], [0.566, 5.686, 14.767]]}, "structure_after_r2SCAN": {"cell_angstrom": [10.5, 10.5, 29.0], "elements": "Si Si Si O O Si O Si O O O O O Si O Si O Si O O O Si O O Si O O O O O Si Si Si O Si Si O Si O O O O Si O Si O O O O O Si Si O O O Si Si O O O Si O O Si O O O O O O O O Hf O O O Hf O O O O O O O O O O O Hf Hf O O O O Hf O Hf Hf Hf Hf Hf O O O O Hf O Hf O Hf Hf O O O O Hf O O Hf O Hf Hf Hf O O Hf Hf O Hf Hf O O O O Hf O O O O O O O O O Ho Ho O Ho O Ho O O Ti Ti O O O O O O O O Ho O Ho", "tags": "100000100111101010100010000011111100110000011010001111111110111101101000122212212212222111111221112121211212122211211122211221112212212111221221111111111111111111111", "positions_angstrom": [[5.293, 8.552, 12.008], [4.351, 6.326, 8.782], [2.448, 8.462, 7.933], [2.838, 4.144, 6.093], [7.627, 9.33, 5.235], [5.653, 1.527, 7.682], [5.085, 0.824, 9.01], [7.677, 0.293, 5.929], [6.146, 0.677, 6.363], [0.565, 4.294, 13.078], [6.541, 7.613, 11.833], [3.881, 6.392, 10.29], [0.889, 10.323, 12.182], [7.079, 5.138, 6.035], [7.066, 0.895, 11.52], [1.261, 4.443, 6.342], [1.076, 6.159, 10.028], [0.442, 7.311, 6.283], [4.813, 9.248, 10.602], [1.574, 8.473, 6.549], [0.241, 3.421, 5.541], [9.214, 2.897, 5.858], [7.625, 3.286, 10.763], [8.537, 1.519, 5.198], [8.112, 7.9, 5.865], [5.745, 7.101, 8.623], [7.882, 7.853, 7.486], [10.353, 6.924, 7.734], [1.578, 3.707, 10.548], [9.483, 1.675, 12.107], [0.213, 7.425, 9.29], [8.287, 1.826, 11.034], [8.279, 4.751, 10.617], [9.678, 4.425, 9.896], [7.291, 6.694, 8.475], [4.309, 4.074, 6.771], [5.824, 9.681, 13.097], [6.411, 0.699, 12.968], [3.362, 9.729, 8.281], [4.557, 2.524, 7.083], [8.149, 4.062, 5.473], [8.451, 0.153, 7.347], [8.473, 1.536, 8.216], [9.586, 7.866, 10.284], [4.045, 10.295, 9.651], [7.405, 5.312, 7.627], [1.401, 8.51, 9.175], [3.285, 7.091, 7.847], [7.002, 2.208, 8.285], [9.685, 7.836, 5.431], [2.257, 0.675, 12.06], [7.8, 5.003, 13.691], [7.745, 6.092, 9.887], [3.922, 7.893, 12.676], [6.308, 5.15, 14.242], [9.982, 0.325, 12.877], [4.076, 1.166, 14.272], [8.978, 1.24, 9.695], [2.082, 2.186, 12.5], [4.376, 4.826, 8.206], [1.76, 3.716, 12.199], [3.326, 7.522, 15.929], [3.047, 4.69, 12.478], [0.726, 4.605, 9.538], [0.984, 4.418, 7.962], [2.944, 0.497, 10.623], [8.974, 9.607, 12.882], [9.368, 2.627, 7.456], [10.281, 0.894, 14.394], [7.318, 6.586, 5.3], [1.026, 5.926, 5.705], [5.529, 4.662, 5.845], [1.053, 9.533, 19.333], [3.5, 5.893, 21.638], [5.987, 0.646, 23.397], [3.5, 9.392, 21.64], [5.969, 2.262, 19.238], [6.029, 5.893, 21.441], [0.782, 5.889, 21.462], [4.814, 4.152, 19.833], [5.986, 4.144, 23.395], [3.188, 0.639, 23.458], [7.345, 0.79, 19.942], [8.427, 7.64, 23.461], [0.742, 4.139, 23.418], [5.987, 7.649, 23.391], [8.756, 2.386, 21.646], [3.679, 2.47, 15.065], [8.618, 0.47, 18.404], [6.078, 9.589, 19.327], [6.568, 0.77, 17.724], [10.02, 4.274, 19.754], [5.165, 9.158, 17.534], [6.029, 9.4, 21.437], [2.039, 5.89, 23.041], [8.77, 0.469, 16.357], [0.842, 5.809, 19.257], [8.804, 4.249, 17.687], [9.874, 0.637, 21.941], [2.698, 6.479, 11.853], [7.28, 9.391, 23.025], [0.289, 8.486, 15.248], [0.784, 9.391, 21.46], [7.888, 6.128, 18.285], [3.149, 4.624, 16.444], [2.038, 2.388, 23.041], [7.929, 8.188, 16.13], [9.871, 4.137, 21.943], [-0.012, 7.655, 19.686], [7.28, 5.89, 23.028], [2.038, 9.39, 23.042], [8.756, 9.388, 21.644], [1.429, 7.035, 13.306], [1.846, 0.925, 18.763], [6.031, 2.389, 21.438], [8.747, 2.327, 15.208], [1.87, 3.855, 18.89], [-0.235, 9.496, 17.76], [7.279, 2.387, 23.027], [3.187, 7.64, 23.457], [4.618, 4.142, 21.922], [3.938, 7.498, 17.728], [6.223, 5.642, 19.332], [0.784, 2.384, 21.459], [3.502, 2.391, 21.642], [8.997, 7.697, 17.587], [0.633, 2.378, 19.365], [5.254, 7.594, 19.687], [4.617, 7.644, 21.919], [4.619, 0.642, 21.921], [4.685, 0.603, 19.737], [0.743, 7.641, 23.418], [8.426, 4.137, 23.459], [2.718, 6.188, 18.763], [9.872, 7.64, 21.943], [7.266, 3.826, 19.098], [10.108, 0.546, 19.894], [1.886, -0.087, 16.027], [0.743, 0.642, 23.418], [8.429, 0.636, 23.46], [-0.175, 5.979, 17.476], [8.757, 5.889, 21.649], [3.186, 4.141, 23.456], [2.706, 8.946, 18.51], [8.603, 7.652, 12.179], [5.18, 3.965, 15.646], [3.098, 0.132, 13.37], [3.606, 0.486, 17.408], [9.547, 2.328, 18.134], [2.45, 8.661, 14.451], [7.405, 3.358, 16.442], [9.925, 3.811, 15.96], [3.501, 4.354, 18.099], [0.129, -0.403, 15.88], [5.125, 1.669, 13.114], [8.185, 5.368, 12.104], [4.614, 0.099, 15.384], [8.205, 3.444, 13.733], [7.291, 0.952, 14.301], [4.527, 2.681, 17.753], [5.118, 5.662, 17.666], [7.922, 8.987, 18.771], [6.709, 9.942, 15.881], [8.883, 6.1, 14.27], [0.375, 5.565, 14.772]]}, "notes_on_the_results": {"known_limit": "Where our DFT code holds a lanthanide's 4f shell in the core, it uses pslibrary's PAW files with an added f projector. That projector was set by agreement with VASP, so a repeat in VASP isn't wholly independent. "}, "run_times": ["melt and quench of 2 cells with the learned potential PET-MAD, 64 runs (165 atoms): 2,099 to 6,058 s each on 4 vCPUs (AMD EPYC, Intel Xeon).", "r²SCAN relaxation in our DFT code, 128 runs (165 atoms): 140 to 911 s each on 16 vCPUs (AMD EPYC, Intel Xeon).", "HSE06 single point in our DFT code, 4 runs (165 atoms): 481 to 736 s each on 16 vCPUs (AMD EPYC)."]}